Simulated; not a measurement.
{"formula": "TiNiSn", "space_group": "F-43m", "property": "relaxed structure and ground state", "method": {"name": "PBEsol", "program": "dft", "in_general": "The crystal is relaxed with density functional theory in a plane-wave PAW code, using PBEsol, a GGA functional, with spin. DFT starts from a learned potential's guess (PET-MAD or PET-OMat) where that lies near the starting structure, and from the starting structure too where the guess goes far. A few collinear magnetic orders are tried wherever a moment survives, and the relaxation keeps the starting symmetry unless such an order lowers it. All this is at 0 K, for perfectly ordered crystals, without zero-point energy, spin–orbit coupling, a Hubbard U or long-range dispersion forces."}, "structure": {"cell": {"a": 5.87}, "sites": [["Ti", "4a", 0, 0, 0], ["Ni", "4c", 0.25, 0.25, 0.25], ["Sn", "4b", 0.5, 0.5, 0.5]], "relaxed_in": "PBEsol", "starting_structure": "a calculated one from the Materials Project", "before_relaxation": {"space_group": "F-43m", "cell": {"a": 5.907}, "sites": [["Ti", "4a", 0, 0, 0], ["Ni", "4c", 0.25, 0.25, 0.25], ["Sn", "4b", 0.5, 0.5, 0.5]]}}, "values": {"volume_Å3_per_atom": 16.86, "density_g_per_cm3": 7.4, "formation_energy_eV_per_atom": -0.581, "band_gap_eV": 0.47, "least_direct_gap_eV": 1.22, "magnetic_order": "none"}, "notes_on_the_results": {"notes": ["Relaxed TiNiSn: space group F-43m, 3 atoms in the primitive cell, 16.86 Å³ per atom, 7.40 g/cm³", "Neighbours: Ti has 4 Ni at 2.54 Å and 6 Sn at 2.94 Å. Ni has 4 Sn at 2.54 Å and 4 Ti at 2.54 Å. Sn has 4 Ni at 2.54 Å and 6 Ti at 2.94 Å.", "Formation energy: −0.581 eV per atom, from ω-Ti (space group P6/mmm; PBEsol puts this form 14 meV per atom lower than hcp Ti), ferromagnetic fcc Ni (space group Fm-3m) and white Sn (space group I4_1/amd; PBEsol puts this form 26 meV per atom lower than grey Sn).", "Magnetism: no moments survive from a start with parallel spins.", "Band gap (PBEsol): 0.47 eV, indirect, from Γ to X. The least direct gap is 1.22 eV, at X."]}, "run_times": {"this_calculation": ["PBEsol single point, 3 runs (3 atoms): from 1 s (1,024 k-points) to 2 s (6×6×6 k-mesh, spin-polarised) on 4 vCPUs (AMD EPYC), summing to 4 s.", "PBEsol relaxation (3 atoms, 7×7×7 k-mesh, 5 steps): 3 s on 4 vCPUs (AMD EPYC).", "PBEsol single point with band energies, 3 runs (3 atoms, 432 k-points): from 1 s (bands at 19 k-points) to 3 s (bands at 97 k-points) on 4 vCPUs (AMD EPYC), summing to 6 s.", "Together these used 52 vCPU-seconds."]}}